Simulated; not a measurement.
{"formula": "TaV2", "space_group": "Fd-3m", "property": "relaxed structure and ground state", "method": {"name": "revPBE", "program": "dft", "in_general": "The crystal is relaxed with density functional theory in a plane-wave PAW code, using revPBE, a GGA functional, with spin. DFT starts from a learned potential's guess (PET-MAD or PET-OMat) where that lies near the starting structure, and from the starting structure too where the guess goes far. A few collinear magnetic orders are tried wherever a moment survives, and the relaxation keeps the starting symmetry unless such an order lowers it. All this is at 0 K, for perfectly ordered crystals, without zero-point energy, spin–orbit coupling, a Hubbard U or long-range dispersion forces."}, "values": {"volume_Å3_per_atom": 15.33, "density_g_per_cm3": 10.21, "formation_energy_eV_per_atom": -0.112, "band_gap_eV": 0.0, "magnetic_order": "none"}, "structure": {"origin_choice": 2, "cell": {"a": 7.166}, "sites": [["Ta", "8a", 0.125, 0.125, 0.125], ["V", "16d", 0.5, 0.5, 0.5]], "relaxed_in": "revPBE", "starting_structure": "a measured one from the Crystallography Open Database", "before_relaxation": {"space_group": "Fd-3m", "origin_choice": 2, "cell": {"a": 7.16}, "sites": [["Ta", "8a", 0.125, 0.125, 0.125], ["V", "16d", 0.5, 0.5, 0.5]]}}, "measured": ["Measured at an unlisted temperature: a = 7.160 Å (Vestnik Moskovskogo Universiteta, Khimiya 11, 696, 1970; COD 1527465). The relaxed volume is 0.2% larger."], "notes_on_the_results": {"notes": ["Relaxed TaV₂: space group Fd-3m, 6 atoms in the primitive cell, 15.33 Å³ per atom, 10.21 g/cm³", "Neighbours: Ta has 12 V at 2.97 Å and 4 Ta at 3.10 Å. V has 6 V at 2.53 Å and 6 Ta at 2.97 Å [icosahedron].", "Formation energy: −0.112 eV per atom, from bcc Ta (space group Im-3m) and bcc V (space group Im-3m).", "Magnetism: no moments. No lower state came from starting with parallel or opposed spins.", "Band gap (revPBE): none, so it is a metal. The density of states at the Fermi level, averaged over about 0.1 eV, is 1.84 per eV per atom."]}, "run_times": {"this_calculation": ["revPBE single point, 12 runs: from 4 s (6 atoms, 7×7×7 k-mesh, spin-polarised, light settings) to 40 s (12 atoms, 216 k-points, spin-polarised, light settings) on 4 vCPUs, summing to 2.6 min.", "revPBE relaxation (6 atoms, 432 k-points, 5 steps): 5 s on 4 vCPUs (Intel Xeon).", "revPBE single point with band energies (6 atoms, 8×8×8 k-mesh, bands at 96 k-points): 7 s on 4 vCPUs (Intel Xeon).", "Together these used 11 vCPU-minutes."]}}